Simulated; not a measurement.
{"formula": "Ag(O2)F", "space_group": "Cmcm", "property": "infrared spectrum", "method": {"name": "r²SCAN+rVV10, from the harmonic vibrations at Γ and the Born charges, with those charges from Berry phases, and with the electronic permittivity in HSE06", "program": "dft", "known_error": "In our tests of r²SCAN on 200 measured infrared and Raman lines of 41 crystals, half of the frequencies were within 1.6% and nine in ten within 7%, soft ones worst, but no intensity was compared with a measurement; none of those tests was on a magnet."}, "notes": ["In our tests HSE06's electronic permittivity was 5% below the measured one in MnO, and 7 to 25% below PBEsol+U's in four oxides.", "By symmetry, the optical modes are 4Ag + 4B1g + B2g + 3B3g, seen in Raman spectra alone; 2B1u + 3B2u + 3B3u, seen in infrared spectra alone; and Au, seen in neither.", "Only a few kinds of bond are examined in naming a mode's motion, so it may also stretch others.", "The magnetic order has less symmetry than the atoms, and the modes are averaged over its domains, so any splitting that it causes is left out.", "The lines are at their harmonic, transverse frequencies. Stability away from Γ wasn't calculated. Intensities are areas, averaged over directions and for a mole of the formula as it's written. A relative one has the largest as 100, and is null where symmetry forbids the line. Brackets give the direction of the field that is absorbed. Only the main shares of the kinetic energy are given.", "The remaining notes are on the crystal's structure and ground state.", "Where the moments lie on non-metals, the gap in r²SCAN+rVV10 can be far narrower than a hybrid functional's.", "r²SCAN+rVV10 can choose the wrong magnetic order, or give one to a crystal that really has none."], "caution": "Some of these results are doubtful; see the notes after them.", "structure": {"cell": {"a": 4.219, "b": 11.261, "c": 4.365}, "sites": [["Ag", "4c", 0, 0.166, 0.25], ["O", "8g", 0.1441, 0.4435, 0.25], ["F", "4c", 0, 0.7129, 0.25]], "relaxed_in": "r²SCAN+rVV10", "starting_structure": "a calculated one from the Materials Project"}, "values": {"infrared_active_lines": 8, "strongest_line_cm-1": 156, "its_intensity_km_per_mol": 91.8, "total_intensity_km_per_mol": 327, "highest_polar_longitudinal_frequency_cm-1": 1418, "lines": [{"frequency_cm-1": 49, "symmetry": "B1g", "relative_intensity": null, "raman_active": true, "kinetic_energy": "Ag 69%, O 18%"}, {"frequency_cm-1": 53, "symmetry": "B3u (∥ a)", "relative_intensity": 0, "raman_active": false, "kinetic_energy": "O 80%, Ag 17%", "motion": "shifts O₂ groups"}, {"frequency_cm-1": 58, "symmetry": "B3g", "relative_intensity": null, "raman_active": true, "kinetic_energy": "Ag 97%"}, {"frequency_cm-1": 65, "symmetry": "B1u (∥ c)", "relative_intensity": 11, "raman_active": false, "kinetic_energy": "O 64%, Ag 29%", "motion": "shifts O₂ groups"}, {"frequency_cm-1": 76, "symmetry": "Ag", "relative_intensity": null, "raman_active": true, "kinetic_energy": "Ag 98%"}, {"frequency_cm-1": 87, "symmetry": "B1g", "relative_intensity": null, "raman_active": true, "kinetic_energy": "O 82%, Ag 17%", "motion": "shifts O₂ groups"}, {"frequency_cm-1": 98, "symmetry": "B2u (∥ b)", "relative_intensity": 32, "raman_active": false, "kinetic_energy": "O 56%, Ag 31%", "motion": "shifts O₂ groups"}, {"frequency_cm-1": 131, "symmetry": "Ag", "relative_intensity": null, "raman_active": true, "kinetic_energy": "F 78%, O 21%"}, {"frequency_cm-1": 147, "symmetry": "Ag", "relative_intensity": null, "raman_active": true, "kinetic_energy": "O 78%, F 20%", "motion": "shifts O₂ groups"}, {"frequency_cm-1": 156, "symmetry": "B1u (∥ c)", "relative_intensity": 100, "raman_active": false, "kinetic_energy": "F 82%, O 16%", "motion": "stretches Ag–F"}, {"frequency_cm-1": 165, "symmetry": "B3g", "relative_intensity": null, "raman_active": true, "kinetic_energy": "O 58%, F 41%", "motion": "shifts O₂ groups"}, {"frequency_cm-1": 188, "symmetry": "B2u (∥ b)", "relative_intensity": 82, "raman_active": false, "kinetic_energy": "F 75%, O 24%"}, {"frequency_cm-1": 221, "symmetry": "B3g", "relative_intensity": null, "raman_active": true, "kinetic_energy": "F 56%, O 42%", "motion": "stretches Ag–F"}, {"frequency_cm-1": 260, "symmetry": "B3u (∥ a)", "relative_intensity": 1, "raman_active": false, "kinetic_energy": "O 100%", "motion": "turns O₂ groups"}, {"frequency_cm-1": 268, "symmetry": "B1g", "relative_intensity": null, "raman_active": true, "kinetic_energy": "O 99%", "motion": "turns O₂ groups"}, {"frequency_cm-1": 305, "symmetry": "Au", "relative_intensity": null, "raman_active": false, "kinetic_energy": "O 100%", "motion": "turns O₂ groups"}, {"frequency_cm-1": 330, "symmetry": "B2g", "relative_intensity": null, "raman_active": true, "kinetic_energy": "O 100%", "motion": "turns O₂ groups"}, {"frequency_cm-1": 415, "symmetry": "B3u (∥ a)", "relative_intensity": 91, "raman_active": false, "kinetic_energy": "F 85%, Ag 15%", "motion": "stretches Ag–F"}, {"frequency_cm-1": 431, "symmetry": "B1g", "relative_intensity": null, "raman_active": true, "kinetic_energy": "F 85%", "motion": "stretches Ag–F"}, {"frequency_cm-1": 1414, "symmetry": "B2u (∥ b)", "relative_intensity": 39, "raman_active": false, "kinetic_energy": "O 100%", "motion": "stretches O–O"}, {"frequency_cm-1": 1497, "symmetry": "Ag", "relative_intensity": null, "raman_active": true, "kinetic_energy": "O 100%", "motion": "stretches O–O"}]}, "ground_state": {"method": "r²SCAN+rVV10", "program": "dft", "energy_above_hull_meV_per_atom": 70, "magnetic_order": "antiferromagnetic"}, "notes_on_the_results": {"notes": ["The second strongest line, at 415 cm⁻¹, is 91% as strong as the strongest, so a small error could make them change places.", "The Born charges, as means over directions and each element's atoms, are 1.16 for Ag, 0.06 for O and −1.27 for F. A line's dipole needn't follow from the mean Born charges, since their principal values run from −0.30 to 0.35 for O.", "The remaining notes are on the crystal's structure and ground state.", "The crystal's relaxation moved far from the starting structure.", "The crystal's relaxation began in space group C2/m with 8 atoms in the primitive cell, and ended within 0.03 Å of the higher symmetry of space group Cmcm."]}, "run_times": {"this_property": ["r²SCAN+rVV10 finite-difference Γ-point phonons with their ground state, 2 runs (16 atoms, spin-polarised): 9.6 min (120 k-points) and 21 min (420 k-points) on 16 vCPUs (Intel Xeon).", "r²SCAN+rVV10 single point with Berry-phase polarisation, 25 runs (16 atoms, 270 k-points, spin-polarised): 23 to 90 s each on 16 vCPUs (Intel Xeon), summing to 25 min.", "HSE06 single point (16 atoms, 48 k-points, spin-polarised): 67 s on 16 vCPUs (Intel Xeon).", "HSE06 DFPT permittivity and Born charges with their ground state (16 atoms, 48 k-points, further k-points of its own for the field's response, spin-polarised): 10 min on 32 vCPUs (Intel Xeon).", "Together these used 21 vCPU-hours."]}}